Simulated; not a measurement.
{"formula": "Ag2CdSnSe2S2", "space_group": "Fmm2", "property": "large polarons", "method": {"name": "r²SCAN+rVV10, by Fröhlich's model and Feynman's solution of it, from the band masses, the Born charges and the vibrations at Γ, with the response to a field in r²SCAN", "program": "dft", "known_error": "In our tests on six simple semiconductors and halides, the electrons' coupling lay within 20% of the value that follows from measurements in five (listed by Devreese, arXiv:cond-mat/0004497) and was half of it in CuCl (whose measured phonon we took from memory), and holes, edges of d or f bands and compounds of Pb, Bi or Po weren't tested."}, "notes": ["Spin–orbit coupling is left out. Where an edge is made of the levels of Sn or Se, other than s levels, it can change that carrier's mass severalfold, and the other values change with the mass.", "Masses are in electron masses, at the polar phonons' energy from each band edge, and α is the Fröhlich coupling. The model leaves out short-range forces, which can trap a carrier whatever its α.", "Here k is in the reciprocal vectors of the cell that is given.", "The remaining notes are on the crystal's structure and ground state.", "The ground state's two gaps alone don't show whether spin–orbit coupling has inverted the bands.", "r²SCAN+rVV10 puts Cu's and Ag's filled d levels too high, so such a compound's gap is typically 0.6 to 1.1 eV too narrow, and can close."], "caution": "Some of these results are doubtful; see the notes after them.", "structure": {"cell": {"a": 8.147, "b": 8.372, "c": 12.096}, "sites": [["Ag", "8b", 0.25, 0.25, 0], ["Cd", "4a", 0, 0, 0.2307], ["Sn", "4a", 0, 0, 0.7364], ["Se", "8c", 0, 0.2445, 0.8604], ["S", "8d", 0.2376, 0, 0.6143]], "relaxed_in": "r²SCAN+rVV10", "starting_structure": "a calculated one from the Open Quantum Materials Database"}, "values": {"electron_frohlich_coupling": 0.23, "electron_polaron_binding_meV": 5.7, "electron_polaron_mass_m_e": 0.084, "hole_frohlich_coupling": 0.586, "hole_polaron_binding_meV": 14, "hole_polaron_mass_m_e": 0.45, "mean_longitudinal_polar_phonon_meV": 25}, "ground_state": {"method": "r²SCAN+rVV10", "program": "dft", "energy_above_hull_meV_per_atom": 24, "magnetic_order": "none"}, "notes_on_the_results": {"notes": ["ε∞ is 8.11 and ε₀ is 11.2, and 1/ε∞ − 1/ε₀, as a mean over directions, is 0.0339. The longitudinal polar modes that screen most lie between 15 and 41 meV.", "Electrons, at Γ: the conductivity mass is 0.081, and α uses ⟨√m⟩² = 0.077. Summed over the polar modes, α is 0.23, and with a mean phonon of 25 meV the length √(ħ/2mω) is 44.6 Å. The polaron is bound by 5.7 meV, and its mass is 0.084.", "Holes, at Γ: the conductivity mass is 0.37, and α uses ⟨√m⟩² = 0.50. Summed over the polar modes, α is 0.59, and with a mean phonon of 24 meV the length √(ħ/2mω) is 17.8 Å. The polaron is bound by 14.2 meV, and its mass is 0.45. With the band's anisotropy, the coupling adds to the polaron's mass, to first order, as α = 1.07 would in a round band. By direction and band, the masses run from about 0.063 to 6.6 or more, so one mass stands for them only roughly. Another valley at the zone-boundary point k = (1, 0, 0), 0.14 eV further from the gap, is left out.", "Each band within 0.12 eV of an edge is calculated out to 0.4 Å⁻¹ from it, and interpolated smoothly between the calculated directions. The conductivity mass is from the carriers' mean squared speed in those bands, by Boltzmann's weights. Their kT is set to two fifths of the phonons' energy, so that a parabolic band's current would be carried at that energy.", "For the coupling and the range of masses, a band is taken as a parabola in each direction, which understates α and the polaron's mass where it flattens further out. Where it doesn't reach the phonons' energy, the parabola is fitted where it comes nearest to that, and is rough. In the coupling, a split-off band counts by its Boltzmann factor at 300 K, or is left out if it's over 0.04 eV away and flat in some direction. A polaron's mass is the conductivity mass times the factor that Feynman's whole solution gives for the ellipsoid that best fits its band.", "With so narrow a calculated gap, ε∞ and a light band's mass can be far off, and the polarons' values with them.", "Spin–orbit coupling may invert the bands, and these values, which leave it out, could then be far off."]}, "run_times": {"this_property": ["r²SCAN+rVV10 finite-difference Γ-point phonons with their ground state (8 atoms, 180 k-points): 1.9 min on 16 vCPUs (AMD EPYC).", "r²SCAN DFPT permittivity and Born charges with their ground state (8 atoms, 180 k-points, 180-point k-mesh for the density and further k-points of its own for the field's response): 62 s on 16 vCPUs (AMD EPYC).", "r²SCAN+rVV10 single point with band energies, 5 runs (8 atoms, 128 k-points): from 14 s (bands at 4 k-points) to 50 s (bands at 169 k-points) on 4 vCPUs, summing to 1.9 min.", "Together these used 56 vCPU-minutes."]}}